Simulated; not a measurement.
{"formula": "GaUI4", "space_group": "C2/m", "property": "magnetic ground state among collinear orders", "method": {"name": "r²SCAN+rVV10", "program": "dft", "known_error": "On compounds of Ce, Yb and the actinides in our tests, it told rightly whether a magnet has a net moment or is an antiferromagnet in 29 of 41, and gave moments to 30 of 43 that have no magnetic order. Its competing phases and elements may have used any of our builds. Put on one zero, their energies agreed within 0.13 meV per atom in nine of ten, but about one magnetic run in fifty ended in another state."}, "notes": ["The moments are spins alone, and a site's is that within a sphere whose radius is about 0.4 of its atom's shortest bond.", "The values with spin–orbit coupling rest on a further run, with no atom moved and the spins started along c. All the others leave it out. A small change in an actinide's spin doesn't show that the coupling matters little.", "A partly filled 5f shell has several states in r²SCAN, and a calculation can end in one that is up to 0.1 eV per atom above the lowest, with another gap and another ranking of the magnetic orders.", "The moments on uranium are the spins alone, without the orbital moment, which opposes the spin and is usually as large or larger. The real moments on uranium, and their order, may be quite different, or they may vanish.", "r²SCAN puts the filled 5f levels of uranium too high and the empty ones too low, so the real gap may be much wider than r²SCAN's, as it was by 1.5 to 2 eV in our tests of three dioxides.", "With spin–orbit coupling a gap in r²SCAN+rVV10 is usually too narrow, so it needn't be nearer the real one than the gap without."], "caution": "Some of these results are doubtful; see the notes after them.", "structure": {"cell": {"a": 14.055, "b": 4.531, "c": 8.092, "beta": 101.33}, "sites": [["Ga", "2a", 0, 0, 0], ["U", "2d", 0, 0.5, 0.5], ["I", "4i", 0.1291, 0, 0.3815], ["I", "4i", 0.3723, 0, 0.1433]], "relaxed_in": "r²SCAN+rVV10", "starting_structure": "a calculated one from the Alexandria database"}, "values": {"magnetic_order": "ferromagnetic", "kind_of_order_is_decided_in_this_method": false, "net_moment_μB_per_formula_unit": 3.0, "magnetisation_T": 0.14, "site_moments_μB": {"U": 2.83}, "with_spin_orbit": {"sizes_of_spin_moments_μB": {"U": 2.71}, "net_spin_moment_μB_per_formula_unit": 2.9}, "without_it_on_the_same_k_points": {"sizes_of_spin_moments_μB": {"U": 2.83}, "net_spin_moment_μB_per_formula_unit": 3.0}, "list_of_orders": [{"order": "spins opposed in none of the U–U pairs at 4.53 Å, none at 7.38 Å and all at 8.09 Å", "energy_meV_per_magnetic_atom": -0.2}, {"order": "spins opposed in none of the U–U pairs at 4.53 Å, half at 7.38 Å and all at 8.09 Å", "energy_meV_per_magnetic_atom": -0.2}, {"order": "spins opposed in none of the U–U pairs at 4.53 Å, none at 7.38 Å and half at 8.09 Å", "energy_meV_per_magnetic_atom": -0.1}, {"order": "spins opposed in none of the U–U pairs at 4.53 Å, all at 7.38 Å and all at 8.09 Å", "energy_meV_per_magnetic_atom": -0.1}, {"order": "parallel spins", "energy_meV_per_magnetic_atom": 0}, {"order": "spins opposed in all of the U–U pairs at 4.53 Å, half at 7.38 Å and none at 8.09 Å", "energy_meV_per_magnetic_atom": 5.2}]}, "ground_state": {"method": "r²SCAN+rVV10", "program": "dft", "energy_above_hull_meV_per_atom": 82}, "notes_on_the_results": {"notes": ["By their coarse meshes of k-points, the list's energies can be several meV off.", "The magnetic order is undecided, since the lowest states are too close to rank with confidence. One of them has opposed spins and no net moment, and the values are for another.", "No state is clearly lower than this one, of those found from 14 collinear starts. The list's distances and energies, per U, are from rougher runs with fewer k-points, on the structure relaxed from parallel spins. With the full k-points, and relaxed only where that promised a gain, the best other state lies 0.2 meV per U lower. That is so slight that parallel spins are shown by convention. In the rougher runs, an opposed order at −0.1 meV per U has a gap in r²SCAN+rVV10 that is 0.13 eV wider than parallel spins'. The list leaves out further states, from +0.1 up."]}}